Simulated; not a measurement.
{"formula": "C17H13F3N2O3S", "space_group": "P-1", "property": "orbital make-up of the electronic states", "method": {"name": "r²SCAN+rVV10, with Löwdin's projections of the states", "program": "our DFT code", "known_error": "In our tests on 61 crystals, our DFT code and VASP agreed within 0.05 eV on a centre and 1 point on a share nine times in ten, but another choice of orbitals often changes a share by 10 to 60% of itself, and typically moves a centre by 0.1 eV, or by 0.3 for an early metal's d and 0.7 for a metal's p."}, "notes": ["Our DFT code projects the states on free atoms' orbitals, made orthogonal by Löwdin's method, and our own script averages over energy, so counts and shares are approximate.", "A shell's centre is the mean energy of the middle 80% of its filled states, over all its element's atoms, and its marks are the means around their 10% and 90% points. Its count includes its share of the bonds, so a formally empty shell has one too.", "What a shell has below the lowest energy that is counted, as in the 2s bands of N, O and F, is left out, so its count can be short.", "Energies are from the valence-band top, and states are counted down to −12 eV. A shell may have gaps between its marks, so its centre is a mean and needn't be a level. Weight in a distant band can pull a mark far out, and the centre too.", "The shares of the highest filled and the lowest empty state are means over any states that are degenerate with them. Those within 0.3 eV can differ, since a flatter band nearby can outweigh that state.", "The rest of the states lies in shells that aren't named, such as most elements' outer s, or in no orbital, as between the atoms.", "The remaining notes are on the crystal's structure and ground state.", "In a crystal of molecules, the gap in r²SCAN+rVV10 was typically 35 to 45% narrower than by G₀W₀ in our tests."], "structure": {"cell": {"a": 7.469, "b": 10.021, "c": 11.788, "alpha": 81.02, "beta": 79.85, "gamma": 74.89}, "sites": [["C", "2i", 0.0541, 0.3786, 0.3512], ["C", "2i", 0.0629, 0.3078, 0.4636], ["C", "2i", 0.0618, 0.7749, 0.4834], ["C", "2i", 0.0557, 0.0222, 0.8059], ["C", "2i", 0.0725, 0.8865, 0.8729], ["C", "2i", 0.0707, 0.7777, 0.9327], ["C", "2i", 0.1498, 0.8983, 0.1913], ["C", "2i", 0.1595, 0.8503, 0.43], ["C", "2i", 0.1832, 0.4566, 0.3037], ["C", "2i", 0.2017, 0.3169, 0.5268], ["C", "2i", 0.2635, 0.9409, 0.3641], ["C", "2i", 0.3215, 0.4641, 0.3662], ["C", "2i", 0.3307, 0.3939, 0.4776], ["C", "2i", 0.3426, 0.062, 0.1822], ["C", "2i", 0.3815, 0.4047, 0.9206], ["C", "2i", 0.4452, 0.1263, 0.2329], ["C", "2i", 0.457, 0.0872, 0.3501], ["H", "2i", 0.0543, 0.6267, 0.697], ["H", "2i", 0.0663, 0.6839, 0.9887], ["H", "2i", 0.1221, 0.0138, 0.7158], ["H", "2i", 0.126, 0.0845, 0.8431], ["H", "2i", 0.1611, 0.7939, 0.2367], ["H", "2i", 0.174, 0.5129, 0.218], ["H", "2i", 0.2187, 0.8915, 0.1022], ["H", "2i", 0.2064, 0.2643, 0.6141], ["H", "2i", 0.3303, 0.0807, 0.0906], ["H", "2i", 0.4205, 0.5266, 0.3287], ["H", "2i", 0.4372, 0.3987, 0.5274], ["H", "2i", 0.4585, 0.8719, 0.6045], ["H", "2i", 0.5178, 0.2005, 0.1814], ["O", "2i", 0.1326, 0.3345, 0.8288], ["O", "2i", 0.3718, 0.1492, 0.9158], ["O", "2i", 0.4576, 0.2844, 0.7326], ["N", "2i", 0.2537, 0.9697, 0.2472], ["N", "2i", 0.3662, 0.9972, 0.4148], ["S", "2i", 0.329, 0.2794, 0.8401], ["F", "2i", 0.2662, 0.4177, 0.0215], ["F", "2i", 0.362, 0.5301, 0.8588], ["F", "2i", 0.4419, 0.6376, 0.0553]], "relaxed_in": "r²SCAN+rVV10", "starting_structure": "a measured one from the Crystallography Open Database"}, "values": {"filled_shells": {"C 2p": {"electrons_per_atom": 2.7, "centre_eV": -4.48, "lower_mark_eV": -9.0, "upper_mark_eV": -0.7}, "H 1s": {"electrons_per_atom": 0.7, "centre_eV": -5.54, "lower_mark_eV": -9.1, "upper_mark_eV": -2.6}, "O 2p": {"electrons_per_atom": 4.8, "centre_eV": -2.82, "lower_mark_eV": -6.4, "upper_mark_eV": -0.7}, "N 2p": {"electrons_per_atom": 3.0, "centre_eV": -4.6, "lower_mark_eV": -9.1, "upper_mark_eV": -1.3}, "S 3p": {"electrons_per_atom": 1.4, "centre_eV": -6.09, "lower_mark_eV": -9.9, "upper_mark_eV": -4.3}, "F 2p": {"electrons_per_atom": 5.1, "centre_eV": -6.01, "lower_mark_eV": -9.4, "upper_mark_eV": -4.2}}, "shares_within_0.3_eV_of_the_valence_band_top_percent": {"C 2p": 90, "N 2p": 6, "O 2p": 2, "the rest": 1}, "shares_within_0.3_eV_of_the_conduction_band_bottom_percent": {"C 2p": 80, "N 2p": 16, "H 1s": 1, "the rest": 2}, "shares_of_the_highest_filled_state_percent": {"C 2p": 89, "N 2p": 9, "O 2p": 1, "the rest": 1}, "shares_of_the_lowest_empty_state_percent": {"C 2p": 80, "N 2p": 17, "H 1s": 1, "the rest": 2}}, "ground_state": {"method": "r²SCAN+rVV10", "program": "our DFT code", "energy_above_hull_meV_per_atom": 394, "magnetic_order": "none"}, "notes_on_the_results": {"notes": ["The remaining notes are on the crystal's structure and ground state.", "Its volume ends 5% smaller than in the measured structure from which it began. The calculation leaves out thermal and zero-point expansion."]}, "run_times": {"this_property": ["Our DFT code, r²SCAN+rVV10 single point with density of states (78 atoms, 36 k-points, 240-point k-mesh for the density of states): 2.4 min on 16 vCPUs (AMD EPYC)."]}}